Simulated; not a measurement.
{"fragment": "CHCCHCHCHO", "formula": "C5H4O", "face": "Mo(110)", "about": "Part of a network of reactions for the thermal atomic layer deposition of Mo on itself. The slab was cut from the crystal at rev-vdW-DF2's lattice (a = 3.149 Å), and is 6.7 Å thick, with its lowest 50% of atoms held. In rev-vdW-DF2's tests of this slab with Cl, CO and an adatom, a finer k-mesh than the energies' moved an energy of adsorption by up to 0.03 eV (1.5%), a wider cell (where the site was the same) by 0.02 eV (0.8%), and more held layers by 0.02 eV (0.9%), where the percentages are of those energies' mean size. ", "method": "Plane-wave PAW DFT. rev-vdW-DF2 made the structures and vibrations, from starts that learned potentials proposed, and r²SCAN+rVV10, optB88-vdW and RPBE are single points on those structures. optB88-vdW is close kin to rev-vdW-DF2, so their agreement shows little, and RPBE has no dispersion, so it binds large fragments too weakly. A star marks what is adsorbed. Each fragment is alone in its cell on a clean face, where a film that grows is crowded and rough. Energies are electronic, with no zero-point energy unless they say so. The slab is Mo64, with its lowest 32 atoms held, in a cell of 1.12 nm² by 22.5 Å, with a dipole correction. Its k-mesh is 2×2 shifted for structures and 3×3 for energies, which are extrapolated from a Gaussian smearing of 0.2 eV. Each energy had a search for lower electronic states. rev-vdW-DF2's also tested for a magnet, and the other methods have spin only where it found one. Free molecules and solids were relaxed in rev-vdW-DF2 too, in cells and meshes of their own, and each method has one cutoff for them and the slab. Atoms count as bonded within 1.22 times the sum of their covalent radii plus 0.1 Å, and hollows of different stacking aren't told apart. Wavenumbers are with the slab held still, so by the reduced mass the stretch of a bond to one of its atoms is too low, by up to about half where that atom is much the lighter.", "search": "The learned potential PET-MAD relaxed 112 starts, which were made by docking it at random sites. It then tried 96 changes to the lowest. Another learned potential relaxed 144 more starts. DFT relaxed 5 of the proposed structures.", "known_errors": ["Against 9 binding energies of H, O and small molecules on Ru, Rh and Ir, derived from measurements, the mean absolute error was 0.33 eV (29% of the mean size) in rev-vdW-DF2, 0.49 (43%) in r²SCAN+rVV10, 0.33 (29%) in optB88-vdW and 0.29 (25%) in RPBE. In rev-vdW-DF2, all of them were too strong. RPBE's error is mostly that of NH₃ and two alkanes, which it binds too weakly or not at all. In rev-vdW-DF2, 7 differences between them of over 0.2 eV (0.61 on average) were 25% off, and 100% had the right sign. So rev-vdW-DF2 missed our pass mark (0.2 eV and 25%, with differences under 50% off and 85% right in sign). Trends between faces are barely tested. No measured case had a halogen, a precursor or a large ligand, or was on Mo or a compound.", "A random 75 early fragments were searched again, about three times as hard and from another seed. In rev-vdW-DF2 that found a state over 0.1 eV lower (3% of a mean formation energy) in 6 of them, by at most 0.8 eV. The larger ones among them had had about 50 to 65 starts on PET-MAD, where later ones have 112."], "adsorption_energy_eV": {"reaction": "CHCCHCHCHO(g) → CHCCHCHCHO*", "rev-vdW-DF2": -6.22, "r²SCAN+rVV10": -6.79, "optB88-vdW": -5.96, "RPBE": -4.4, "range": "2.39 eV, 41% of their mean size (0.83 eV without RPBE)", "signs": "agree"}, "formation_energy_eV": {"reaction": "5 CH4(g) + H2O(g) → CHCCHCHCHO* + 9 H2(g)", "rev-vdW-DF2": 2.89, "r²SCAN+rVV10": 3.34, "optB88-vdW": 2.98, "RPBE": 5.1, "range": "2.21 eV, 62% of their mean size (0.45 eV without RPBE)", "signs": "agree"}, "desorption": {"about": "Whole, by detailed balance with an ideal gas, assuming that every collision sticks with no barrier, on 15 sites a nm². It may react sooner. The adsorbate's atoms vibrate harmonically on a rigid slab, with imaginary modes and those under 50 cm⁻¹ raised to that, which understates the entropy of what is loosely bound.", "°C": [200, 300, 400], "rev-vdW-DF2_zero_point_change_on_adsorbing_eV": -0.0, "free_energy_of_adsorption_at_10_Pa_eV": {"rev-vdW-DF2": [-4.66, -4.32, -3.99], "r²SCAN+rVV10": [-5.23, -4.9, -4.56], "optB88-vdW": [-4.4, -4.06, -3.73], "RPBE": [-2.84, -2.5, -2.17]}, "log10_rate_constant_per_s": {"rev-vdW-DF2": [-45.7, -34.1, -26.0], "r²SCAN+rVV10": [-51.8, -39.1, -30.3], "optB88-vdW": [-42.9, -31.8, -24.0], "RPBE": [-26.3, -18.1, -12.4], "range": [25.5, 21.0, 17.9], "range_without_RPBE": [8.9, 7.3, 6.3]}}, "in_rev-vdW-DF2": {"bonded": "C to 3 Mo (×3); C to 1 Mo (×2); H to 1 Mo; O to 2 Mo", "bonds_to_the_slab_Å": {"C1–Mo(s)": [2.23, 2.23, 2.28], "C3–Mo(s)": [2.16, 2.28, 2.3], "C4–Mo(s)": [2.38], "C6–Mo(s)": [2.36], "C8–Mo(s)": [2.27, 2.42, 2.63], "H9–Mo(s)": [2.06], "O10–Mo(s)": [2.13, 2.28]}, "own_bonds_Å": {"C1–C3": 1.45, "C3–C4": 1.44, "C4–C6": 1.41, "C6–C8": 1.45, "C8–H9": 1.16, "C8–O10": 1.4}, "bader_charge_e": -2.1, "bader_charges_e": {"C1": -0.63, "C3": -0.57, "C4": -0.09, "C6": -0.11, "C8": 0.16, "O10": -1.07}, "work_function_eV": {"clean": 4.84, "with_it": 4.29}, "d_band_centre_of_the_bonded_atoms_when_clean_eV": -0.21, "largest_move_of_a_slab_atom_Å": 0.24, "wavenumbers_cm-1": "168 187 215 314 333 342 361 394 437 471 484 513 652 728 783 836 860 931 1009 1036 1092 1156 1169 1245 1364 1407 2368 2955 3038 3076", "poses_and_their_eV_above_it_on_the_structures_mesh": [["C to 3 Mo (×3); C to 1 Mo (×2); H to 1 Mo; O to 2 Mo", 0.0], ["C to 3 Mo (×2); C to 1 Mo (×2); C to 2 Mo; O to 3 Mo", 0.09], ["C to 3 Mo (×2); C to 1 Mo (×2); O to 3 Mo", 0.19], ["C to 3 Mo (×2); C to 2 Mo (×3); H to 1 Mo; O to 2 Mo", 0.26], ["C to 3 Mo (×2); C to 2 Mo (×2); C to 1 Mo; O to 2 Mo", 0.28]], "structure_Å": "C1 0.00 0.00 1.52; H2 0.03 -0.52 2.49; C3 -0.04 1.45 1.53; C4 0.45 2.44 2.45; H5 1.31 2.21 3.08; C6 -0.09 3.75 2.48; H7 0.42 4.53 3.06; C8 -1.28 4.11 1.75; H9 -2.18 3.44 1.99; O10 -1.64 5.47 1.72; Mo(s) -0.37 -1.74 0.09; Mo(s) -1.48 0.81 0.05; Mo(s) 1.49 0.71 0.01; Mo(s) 0.41 3.29 0.23; Mo(s) -2.41 3.33 -0.06; Mo(s) -0.42 5.93 0.04; Mo(s) -3.18 6.00 0.13"}, "run_times": ["a search for a fragment's poses with the learned potential PET-MAD (74 atoms): 608 s on 16 vCPUs (AMD EPYC).", "relaxations with a learned potential, and not DFT (74 atoms): 18 s on one shared H100.", "rev-vdW-DF2 relaxation of a slab, 6 runs (64 to 74 atoms): 29 to 132 s each on 16 vCPUs (AMD EPYC).", "rev-vdW-DF2 single point on a slab, with a search for lower electronic states, 4 runs (64 to 74 atoms): 19 to 373 s each on 16 vCPUs (AMD EPYC).", "r²SCAN+rVV10 single point on a slab, with a search for lower electronic states, 2 runs (64 to 74 atoms): 123 to 195 s each on 16 vCPUs (AMD EPYC).", "optB88-vdW single point on a slab, with a search for lower electronic states, 2 runs (64 to 74 atoms): 37 to 58 s each on 16 vCPUs (AMD EPYC).", "RPBE single point on a slab, with a search for lower electronic states, 2 runs (64 to 74 atoms): 32 to 54 s each on 16 vCPUs (AMD EPYC).", "rev-vdW-DF2 force constants of an adsorbate by finite differences in the DFT code, 2 runs (74 atoms): 632 to 1,644 s each on 16 vCPUs (AMD EPYC, Intel Xeon)."]}